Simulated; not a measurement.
{"material": "amorphous Y₇₀Al₁₁Zr₁₀Hf₉ oxynitride with 12% N", "nominal_atomic_percent": {"Al": 4.39, "Hf": 3.59, "N": 7.21, "O": 52.87, "Y": 27.95, "Zr": 3.99}, "how_its_cells_were_made": "The learned potential PET-MAD-S 1.6 cooled 6 melts of about 98 atoms (starting temperature 3400 to 4200 K) at 75 to 260 K/ps, with its pressure corrected to DFT's, to 45% of their starting temperature, and then to 300 K in a few ps. VASP, in r²SCAN+rVV10 without spin, then relaxed each glass's atoms and volume at 0 K. Springs kept the hot anions from pairing. So fast a quench leaves more disorder than a real glass has, and the composition may really crystallise or unmix.", "cell": "Number 3 of 6. One cell's values scatter about the glass's.", "atoms_in_the_cell": {"Al": 4, "Hf": 4, "N": 7, "O": 52, "Y": 27, "Zr": 4}, "structure": {"method": "A learned potential's quench, last relaxed in r²SCAN+rVV10 by our DFT code.", "cubic_cell_side_angstrom": 11.203, "positions_angstrom": {"Al": [[5.36, 8.04, 10.89], [0.23, 6.3, 6.76], [1.82, 9.93, 4.72], [0.84, 6.87, 3.99]], "Hf": [[7.91, 10.48, 3.75], [4.02, 3.64, 2.26], [4.06, 2.93, 7.54], [6.65, 2.05, 1.51]], "N": [[5.22, 3.14, 0.41], [11.16, 2.69, 4.1], [2.74, 10.92, 9.26], [8.11, 1.09, 4.83], [2.81, 1.59, 6.56], [8.31, 2.06, 8.05], [2.63, 2.81, 9.19]], "O": [[5.21, 1.45, 8.82], [11.15, 10.17, 8.68], [10.46, 4.62, 9.49], [5.41, 2.23, 3.1], [5.7, 2.46, 6.14], [9.05, 7.12, 10.59], [8.78, 11.13, 10.33], [11.1, 11.14, 1.41], [10.15, 5.38, 1.07], [0.18, 4.58, 6.72], [0.53, 7.3, 8.14], [3.47, 10.34, 4.4], [2.91, 2.61, 3.72], [1.77, 5.56, 10.86], [1.15, 9.73, 6.31], [0.88, 11.15, 3.85], [2.03, 5.88, 3.18], [11.04, 1.62, 7.19], [2.65, 0.02, 1.15], [10.96, 2.87, 1.3], [9.9, 10.0, 4.55], [1.3, 8.58, 3.63], [5.92, 9.39, 9.93], [8.88, 9.36, 2.21], [1.72, 8.34, 10.37], [4.1, 8.68, 7.3], [3.39, 4.42, 6.35], [4.02, 5.5, 1.3], [5.02, 6.63, 9.94], [9.82, 7.04, 6.47], [7.99, 0.48, 1.86], [8.78, 10.7, 7.2], [7.95, 3.24, 2.61], [5.91, 6.67, 5.98], [8.38, 4.56, 5.53], [0.04, 1.4, 10.02], [5.01, 4.85, 3.68], [1.5, 6.73, 5.62], [4.45, 7.8, 3.71], [7.68, 6.12, 2.95], [0.08, 8.2, 1.26], [7.52, 8.83, 4.94], [6.73, 7.94, 0.87], [5.57, 0.25, 0.77], [5.12, 4.31, 8.63], [2.56, 2.93, 0.95], [10.33, 6.56, 3.69], [8.01, 2.76, 11.16], [5.65, 10.92, 6.41], [5.93, 10.46, 3.52], [7.72, 4.87, 8.7], [4.12, 8.29, 0.93]], "Y": [[1.1, 10.34, 10.85], [0.82, 3.53, 10.68], [9.94, 4.2, 2.95], [9.42, 3.97, 7.43], [9.09, 7.24, 1.6], [6.8, 3.58, 4.44], [0.02, 6.88, 10.21], [10.26, 9.15, 6.78], [4.34, 1.12, 4.85], [1.27, 1.68, 2.46], [3.7, 6.09, 5.01], [4.23, 10.07, 2.21], [1.54, 3.33, 5.52], [8.26, 6.72, 4.98], [2.3, 7.03, 1.23], [8.76, 4.94, 10.69], [2.08, 8.84, 8.17], [5.36, 8.95, 5.36], [3.86, 4.74, 10.44], [5.63, 6.65, 2.35], [3.8, 1.34, 10.89], [9.62, 1.36, 0.62], [4.82, 10.48, 8.42], [6.08, 6.16, 8.09], [7.37, 10.07, 0.36], [10.41, 0.96, 5.16], [6.71, 2.88, 9.41]], "Zr": [[7.28, 0.95, 6.62], [10.91, 9.66, 2.72], [1.66, 1.19, 8.25], [9.73, 0.59, 8.67]]}}, "density": {"method": "The volume that VASP's r²SCAN+rVV10 gave after the learned potential's quench.", "known_error": "It was 4% from the measured density (root mean square) in 45 oxide glasses and dense films.", "g_per_cm3": 5.34}, "thermal_conductivity": {"method": "Calculated by the harmonic theory of Allen and Feldman, in r²SCAN+rVV10 without spin, by our plane-wave PAW DFT code. That relaxed the cell's atoms again at its volume, to 0.003 eV/Å, and found its force constants by perturbation theory, at 500 eV and Γ. They were interpolated to 4×4×4 wavevectors, with the long-ranged forces of the Born charges. A mode's diffusivity sums its couplings to the others by the heat flux, and we gave that sum's delta function a Gaussian's standard deviation of 1.1 meV, which is four spacings of the lower half of the modes. The modes have Bose–Einstein statistics, and the structure is frozen at every temperature. Anharmonicity, the long free paths of sound waves, any electrons' heat and a film's interfaces are left out.", "known_error": "It usually reads low, and it failed its check on films. For about 55 bulk oxide glasses at room temperature, it gave a median 0.8 of the measured value, and 0.65 to 1.1 for eight in ten. About a quarter of those were measured as diffusivities, which we multiplied by our own heat capacities. For 19 oxide and nitride films the median was 0.8 too, but that range was 0.5 to 1.6, and it predicted the changes between one laboratory's films no better than assuming none. In–Zn and In–Ga–Zn oxides read 0.45 to 0.75, and no oxide of Hf or Zr could be checked. Other temperatures are nearly unchecked, and the cold values can be much lower still, as Si₃N₄'s was at 100 K.", "cautions": ["Some of these results are doubtful; see the notes after them."], "at_300_k_w_per_m_k": 0.889, "along_x_y_and_z_at_300_k_w_per_m_k": [0.919, 0.835, 0.915], "by_temperature_w_per_m_k": {"100 K": 0.48, "150 K": 0.648, "200 K": 0.761, "250 K": 0.838, "300 K": 0.889, "400 K": 0.952, "500 K": 0.985, "600 K": 1.0}, "notes_on_the_results": {"cautions": ["In this cell, the Bragg reflections are near or over our limit for a glass, so there may be some crystalline order."]}}, "dielectric_response": {"method": "Perturbation theory in r²SCAN+rVV10 by our DFT code, on a shifted 2×2×2 mesh, with the ions' part from the harmonic modes at Γ. One soft mode can dominate that part in a cell.", "known_error": "These weren't themselves checked against measurements. In 356 oxide cells both constants were a median 2% above those of a method in VASP, whose static constant erred by about 25% against measured oxides. That one was 1.6 to 1.8 times too high for five of nine films with much La or Zr, and only 0.4 to 0.6 of the four highest measured constants, those of Nb₂O₅, SrTa₂O₆, LaLuO₃ and a bismuth borate.", "electronic_dielectric_constant": 4.13, "static_dielectric_constant": 18.1, "mean_born_charges_e": {"Al": 2.73, "Hf": 4.56, "N": -2.97, "O": -2.41, "Y": 3.68, "Zr": 4.34}}, "notes_on_the_results": {"remarks": ["1 of the 6 melts showed Bragg peaks at first, and ended amorphous only when cooled again, faster."]}, "run_times": ["r²SCAN+rVV10 relaxation, perturbation theory with a field and Allen–Feldman sums in our DFT code (98 atoms): 614 s on 16 vCPUs (AMD EPYC)."]}